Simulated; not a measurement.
{"material": "CaAl₂ on Si(001)", "family": "metallic compounds on silicon and germanium", "design": {"semiconductor": "Si", "face": "(001)", "contact": "CaAl2"}, "name": "CaAl₂ on Si(001)", "semiconductor": "Si", "semiconductor_face": "(001)", "contact": "CaAl2", "contact_structure": "relaxed from COD 1010450", "contact_space_group": "Fd-3m", "spin": "none, so any magnetic order is left out", "terminating_element": null, "segregated_element": null, "method": "Periodic cells of alternating semiconductor and contact, each with two interfaces and its own orientation of the contact, which takes the strain. The learned potential PET-MAD chose each cell's endings and arrangement. Our DFT code then relaxed all but the semiconductor's middle in r²SCAN (PAW, 480 eV). A barrier joins r²SCAN's Fermi level to the bulk's HSE06 band edges through the electrostatic potential in that middle, with spin–orbit coupling in the valence edge. It and the interface energy are means of the cell's two interfaces. The interface energy is against the bulk semiconductor and the strained contact, whose strain energy is the learned potential's, at the chemical potentials given, and against the pure element for any added atoms. A relaxation has settled once its forces are under 0.12 eV/Å and the next step promises under 0.03 eV, or once they are under 0.35 eV/Å and two steps have gained under 0.03 eV.", "check_against_measurements": {"summary": "This method failed its comparison with measurements on such contacts. Against published barriers of 12 compound contacts on Si and Ge, half of them sputtered nitrides and most with one reading, it was 0.30 eV off (root mean square). The difference between two contacts was 0.36 eV off, which is worse than the 0.26 eV of predicting none, and had the right sign in only 7 of 18 pairs that differ by 0.2 eV or more. Three of the nitrides, including the worst miss, had an amorphous layer at the interface, which the calculation lacks, but it fails without them too. SiGe and interface energies are unchecked. So these values are this method's, and aren't known to be a real contact's.", "properties": {}}, "notes": ["every interface is clean and at 0 K; the search lets the outer 3 to 4 Å of each crystal mix, which for a reactive metal can take up most or all of the contact, as that may be only 11 Å thick", "the search is short and can miss the lowest arrangement, and the barriers have no image lowering or band bending", "the k-mesh is shifted to leave out the zone's centre, so states at a band's very edge aren't sampled; a negative barrier means that the Fermi level lies in the band, and its size is rough", "VASP supplied the band edges' small steps from the k-mesh to the true extrema, and the spin–orbit shift"], "caution": "Some of these results are doubtful; see the notes after them.", "electron_barrier_eV": 0.22, "hole_barrier_eV": 0.9, "hse06_band_gap_eV": 1.12, "interface_energy_J_per_m2": 0.68, "values_are": "means over the cells", "cells_without_a_result": 0, "barrier_standard_error_eV": 0.11, "barrier_standard_error_is": "from the difference between a cell's two interfaces", "chemical_potentials_against_the_elements_eV": {"Si": 0.0, "Ca": -0.55, "Al": -0.27}, "cells": [{"contact_face": "(110)", "contact_strains_percent": [2.2, -3.6], "area_angstrom2": 88.8, "formula": "Al35Ca23Si114", "electron_barrier_eV": 0.1, "hole_barrier_eV": 1.02, "interface_energy_J_per_m2": 0.52, "k_mesh": [4, 2, 1], "largest_force_eV_per_angstrom": 0.035, "relaxation_settled": true, "thickest_mixed_layer_angstrom": 0.0, "contact_atoms": 58, "contact_atoms_over_3.6_angstrom_from_the_semiconductors": 40, "structure_from_the_learned_potential": {"lattice_angstrom": [[7.693, 0.0, 0.0], [0.0, 11.539, 0.0], [1.677, -3.816, 40.705]], "species": ["Al", "Al", "Ca", "Ca", "Ca", "Al", "Al", "Ca", "Al", "Al", "Al", "Al", "Al", "Al", "Al", "Ca", "Ca", "Ca", "Ca", "Ca", "Si", "Si", "Si", "Si", "Si", "Si", "Si", "Si", "Si", "Si", "Si", "Si", "Si", "Si", "Si", "Si", "Si", "Si", "Si", "Si", "Si", "Si", "Si", "Si", "Si", "Si", "Si", "Si", "Si", "Si", "Si", "Si", "Si", "Si", "Si", "Si", "Si", "Si", "Si", "Si", "Si", "Si", "Si", "Si", "Si", "Si", "Si", "Si", "Si", "Si", "Si", "Si", "Si", "Si", "Si", "Si", "Si", "Si", "Si", "Si", "Si", "Si", "Si", "Si", "Si", "Si", "Si", "Si", "Si", "Si", "Si", "Si", "Si", "Si", "Si", "Si", "Si", "Si", "Si", "Si", "Si", "Si", "Si", "Si", "Si", "Si", "Si", "Si", "Si", "Si", "Si", "Si", "Si", "Si", "Si", "Si", "Si", "Si", "Si", "Si", "Si", "Si", "Si", "Si", "Si", "Si", "Si", "Si", "Si", "Si", "Si", "Si", "Si", "Si", "Ca", "Ca", "Ca", "Ca", "Ca", "Al", "Al", "Al", "Al", "Ca", "Al", "Al", "Al", "Al", "Ca", "Ca", "Al", "Ca", "Al", "Al", "Al", "Ca", "Al", "Al", "Al", "Al", "Al", "Al", "Al", "Al", "Ca", "Ca", "Ca", "Ca", "Al", "Al", "Al", "Al"], "cartesian_positions_angstrom": [[0.395, 5.293, -16.826], [0.401, 2.306, -16.82], [3.284, 0.941, -16.774], [3.28, 6.649, -16.748], [5.234, 9.565, -16.703], [0.418, 11.007, -16.66], [0.415, 8.133, -16.656], [5.344, 3.789, -16.604], [2.202, 3.806, -15.698], [2.357, 9.578, -15.329], [6.163, 0.837, -15.354], [6.157, 6.754, -15.337], [3.997, 3.939, -13.954], [4.205, 10.968, -13.929], [4.198, 8.201, -13.926], [1.397, 6.198, -13.849], [1.434, 1.437, -13.855], [7.22, 9.595, -13.664], [5.773, 1.874, -12.44], [5.792, 5.865, -12.366], [0.562, 3.854, -11.632], [3.151, 11.522, -11.602], [3.085, 3.87, -11.597], [3.148, 7.718, -11.59], [0.602, 11.533, -11.506], [0.613, 7.697, -11.497], [3.691, 1.935, -10.266], [3.7, 9.625, -10.269], [3.686, 5.78, -10.24], [0.158, 1.957, -10.193], [0.131, 9.618, -10.187], [0.165, 5.742, -10.172], [5.747, 9.62, -9.01], [5.759, 1.932, -8.993], [5.76, 5.768, -8.98], [1.944, 9.624, -8.718], [1.946, 1.928, -8.698], [1.946, 5.776, -8.676], [5.756, 11.536, -7.584], [5.766, 3.847, -7.574], [5.756, 7.706, -7.58], [1.928, 11.537, -7.396], [1.946, 3.846, -7.384], [1.927, 7.712, -7.39], [3.881, 0.003, -6.12], [3.894, 3.846, -6.111], [3.881, 7.693, -6.117], [-0.038, 0.002, -6.131], [-0.028, 3.846, -6.126], [-0.039, 7.694, -6.127], [3.846, 1.923, -4.76], [3.846, 5.77, -4.76], [3.846, 9.616, -4.76], [0.0, 1.923, -4.76], [0.0, 5.77, -4.76], [0.0, 9.616, -4.76], [5.77, 9.616, -3.4], [5.77, 1.923, -3.4], [5.77, 5.77, -3.4], [1.923, 9.616, -3.4], [1.923, 1.923, -3.4], [1.923, 5.77, -3.4], [5.77, 11.539, -2.04], [5.77, 3.846, -2.04], [5.77, 7.693, -2.04], [1.923, 11.539, -2.04], [1.923, 3.846, -2.04], [1.923, 7.693, -2.04], [0.0, 7.693, -0.68], [0.0, 0.0, -0.68], [0.0, 3.846, -0.68], [3.846, 7.693, -0.68], [3.846, 0.0, -0.68], [3.846, 3.846, -0.68], [0.0, 9.616, 0.68], [0.0, 1.923, 0.68], [0.0, 5.77, 0.68], [3.846, 9.616, 0.68], [3.846, 1.923, 0.68], [3.846, 5.77, 0.68], [1.923, 5.77, 2.04], [1.923, 9.616, 2.04], [1.923, 1.923, 2.04], [5.77, 5.77, 2.04], [5.77, 9.616, 2.04], [5.77, 1.923, 2.04], [1.923, 7.693, 3.4], [1.923, 11.539, 3.4], [1.923, 3.846, 3.4], [5.77, 7.693, 3.4], [5.77, 11.539, 3.4], [5.77, 3.846, 3.4], [3.846, 3.846, 4.76], [3.846, 7.693, 4.76], [3.846, 0.0, 4.76], [0.0, 3.846, 4.76], [0.0, 7.693, 4.76], [0.0, 0.0, 4.76], [3.841, 5.77, 6.155], [3.836, 9.589, 6.098], [3.836, 1.949, 6.098], [7.696, 5.769, 6.16], [7.7, 9.594, 6.111], [7.7, 1.943, 6.113], [5.758, 9.548, 7.431], [5.756, 1.982, 7.436], [1.931, 9.548, 7.472], [1.932, 1.98, 7.473], [5.763, 5.768, 7.536], [1.926, 5.768, 7.559], [5.714, 11.532, 8.636], [1.96, 11.532, 8.698], [5.75, 3.843, 8.911], [5.75, 7.692, 8.912], [1.938, 3.851, 8.959], [1.937, 7.682, 8.965], [7.654, 11.53, 9.866], [3.868, 11.516, 10.043], [7.662, 3.832, 10.303], [7.659, 7.7, 10.308], [3.877, 7.686, 10.359], [3.874, 3.85, 10.358], [7.656, 1.695, 11.403], [7.661, 9.837, 11.417], [3.859, 1.779, 11.528], [3.856, 9.735, 11.562], [7.689, 5.761, 11.757], [3.886, 5.77, 11.797], [1.899, 1.208, 12.744], [1.903, 10.309, 12.778], [5.765, 1.196, 12.873], [5.76, 10.334, 12.883], [1.974, 5.789, 13.155], [5.754, 5.748, 13.351], [0.037, 8.123, 13.579], [0.057, 3.392, 13.587], [3.456, 3.204, 14.415], [3.219, 8.488, 14.895], [1.194, 0.042, 15.397], [5.947, 10.02, 15.455], [5.936, 1.507, 15.46], [5.883, 7.12, 15.654], [5.925, 4.399, 15.684], [1.135, 5.734, 15.846], [0.232, 8.641, 16.778], [4.084, 11.522, 16.752], [0.231, 2.867, 16.816], [4.022, 5.747, 16.978], [4.892, 2.846, 18.18], [4.936, 8.654, 18.217], [2.109, 10.092, 18.204], [6.937, 11.524, 18.22], [2.094, 1.409, 18.241], [2.112, 7.227, 18.343], [2.098, 4.285, 18.37], [6.903, 5.75, 18.434], [0.135, 2.85, 19.665], [0.15, 8.653, 19.649], [4.027, 5.752, 19.737], [4.049, 11.522, 19.586], [5.937, 4.298, 21.144], [5.962, 10.077, 21.078], [5.939, 7.203, 21.139], [5.954, 1.427, 21.083], [3.045, 2.876, 21.087], [3.046, 8.629, 21.081], [1.122, 11.518, 21.099], [1.139, 5.755, 21.168], [4.019, 5.751, 22.62], [4.044, 11.523, 22.402], [0.142, 8.633, 22.587], [0.135, 2.87, 22.6]]}, "structure_relaxed_in_r2scan": {"lattice_angstrom": [[7.693, 0.0, 0.0], [0.0, 11.539, 0.0], [1.698, -3.823, 40.761]], "species": ["Al", "Al", "Ca", "Ca", "Ca", "Al", "Al", "Ca", "Al", "Al", "Al", "Al", "Al", "Al", "Al", "Ca", "Ca", "Ca", "Ca", "Ca", "Si", "Si", "Si", "Si", "Si", "Si", "Si", "Si", "Si", "Si", "Si", "Si", "Si", "Si", "Si", "Si", "Si", "Si", "Si", "Si", "Si", "Si", "Si", "Si", "Si", "Si", "Si", "Si", "Si", "Si", "Si", "Si", "Si", "Si", "Si", "Si", "Si", "Si", "Si", "Si", "Si", "Si", "Si", "Si", "Si", "Si", "Si", "Si", "Si", "Si", "Si", "Si", "Si", "Si", "Si", "Si", "Si", "Si", "Si", "Si", "Si", "Si", "Si", "Si", "Si", "Si", "Si", "Si", "Si", "Si", "Si", "Si", "Si", "Si", "Si", "Si", "Si", "Si", "Si", "Si", "Si", "Si", "Si", "Si", "Si", "Si", "Si", "Si", "Si", "Si", "Si", "Si", "Si", "Si", "Si", "Si", "Si", "Si", "Si", "Si", "Si", "Si", "Si", "Si", "Si", "Si", "Si", "Si", "Si", "Si", "Si", "Si", "Si", "Si", "Ca", "Ca", "Ca", "Ca", "Ca", "Al", "Al", "Al", "Al", "Ca", "Al", "Al", "Al", "Al", "Ca", "Ca", "Al", "Ca", "Al", "Al", "Al", "Ca", "Al", "Al", "Al", "Al", "Al", "Al", "Al", "Al", "Ca", "Ca", "Ca", "Ca", "Al", "Al", "Al", "Al"], "cartesian_positions_angstrom": [[0.38, 5.272, -16.855], [0.384, 2.338, -16.857], [3.26, 0.934, -16.806], [3.256, 6.678, -16.787], [5.233, 9.576, -16.746], [0.398, 11.009, -16.69], [0.396, 8.148, -16.681], [5.315, 3.799, -16.657], [2.245, 3.809, -15.736], [2.359, 9.585, -15.357], [6.135, 0.824, -15.379], [6.125, 6.787, -15.366], [3.992, 3.899, -13.943], [4.193, 10.951, -13.938], [4.187, 8.234, -13.935], [1.405, 6.2, -13.886], [1.428, 1.433, -13.897], [7.238, 9.596, -13.677], [5.768, 1.842, -12.438], [5.78, 5.879, -12.388], [0.559, 3.85, -11.598], [3.168, 11.524, -11.603], [3.061, 3.858, -11.614], [3.166, 7.706, -11.597], [0.638, 11.543, -11.502], [0.644, 7.682, -11.495], [3.68, 1.931, -10.252], [3.692, 9.617, -10.274], [3.679, 5.768, -10.236], [0.155, 1.946, -10.174], [0.139, 9.615, -10.203], [0.158, 5.745, -10.16], [5.747, 9.617, -9.019], [5.754, 1.926, -8.974], [5.755, 5.769, -8.963], [1.941, 9.618, -8.722], [1.942, 1.922, -8.694], [1.942, 5.774, -8.68], [5.759, 11.528, -7.59], [5.773, 3.845, -7.572], [5.759, 7.709, -7.586], [1.927, 11.529, -7.393], [1.947, 3.845, -7.381], [1.927, 7.71, -7.388], [3.884, -0.001, -6.122], [3.898, 3.846, -6.11], [3.884, 7.695, -6.12], [-0.041, 0.001, -6.13], [-0.028, 3.846, -6.124], [-0.042, 7.694, -6.128], [3.846, 1.923, -4.76], [3.846, 5.77, -4.76], [3.846, 9.616, -4.76], [0.0, 1.923, -4.76], [0.0, 5.77, -4.76], [0.0, 9.616, -4.76], [5.77, 9.616, -3.4], [5.77, 1.923, -3.4], [5.77, 5.77, -3.4], [1.923, 9.616, -3.4], [1.923, 1.923, -3.4], [1.923, 5.77, -3.4], [5.77, 11.539, -2.04], [5.77, 3.846, -2.04], [5.77, 7.693, -2.04], [1.923, 11.539, -2.04], [1.923, 3.846, -2.04], [1.923, 7.693, -2.04], [0.0, 7.693, -0.68], [0.0, 0.0, -0.68], [0.0, 3.846, -0.68], [3.846, 7.693, -0.68], [3.846, 0.0, -0.68], [3.846, 3.846, -0.68], [0.0, 9.616, 0.68], [0.0, 1.923, 0.68], [0.0, 5.77, 0.68], [3.846, 9.616, 0.68], [3.846, 1.923, 0.68], [3.846, 5.77, 0.68], [1.923, 5.77, 2.04], [1.923, 9.616, 2.04], [1.923, 1.923, 2.04], [5.77, 5.77, 2.04], [5.77, 9.616, 2.04], [5.77, 1.923, 2.04], [1.923, 7.693, 3.4], [1.923, 11.539, 3.4], [1.923, 3.846, 3.4], [5.77, 7.693, 3.4], [5.77, 11.539, 3.4], [5.77, 3.846, 3.4], [3.846, 3.846, 4.76], [3.846, 7.693, 4.76], [3.846, 0.0, 4.76], [0.0, 3.846, 4.76], [0.0, 7.693, 4.76], [0.0, 0.0, 4.76], [3.84, 5.77, 6.155], [3.836, 9.589, 6.1], [3.837, 1.948, 6.099], [7.697, 5.77, 6.16], [7.7, 9.596, 6.111], [7.7, 1.942, 6.112], [5.76, 9.547, 7.433], [5.759, 1.986, 7.437], [1.93, 9.55, 7.476], [1.932, 1.982, 7.475], [5.765, 5.77, 7.536], [1.925, 5.769, 7.561], [5.713, 11.534, 8.635], [1.967, 11.535, 8.701], [5.749, 3.844, 8.911], [5.749, 7.694, 8.914], [1.94, 3.849, 8.957], [1.939, 7.685, 8.964], [7.656, 11.534, 9.867], [3.875, 11.516, 10.052], [7.666, 3.839, 10.298], [7.663, 7.699, 10.306], [3.872, 7.688, 10.36], [3.871, 3.858, 10.356], [7.651, 1.702, 11.394], [7.659, 9.84, 11.41], [3.861, 1.781, 11.524], [3.859, 9.737, 11.567], [7.683, 5.762, 11.757], [3.895, 5.774, 11.795], [1.894, 1.21, 12.731], [1.9, 10.319, 12.766], [5.765, 1.193, 12.881], [5.762, 10.346, 12.892], [1.974, 5.791, 13.137], [5.75, 5.75, 13.368], [0.02, 8.139, 13.584], [0.04, 3.381, 13.599], [3.469, 3.211, 14.402], [3.201, 8.496, 14.922], [1.211, 0.055, 15.414], [5.944, 10.038, 15.457], [5.926, 1.494, 15.464], [5.891, 7.116, 15.667], [5.93, 4.4, 15.712], [1.152, 5.731, 15.86], [0.208, 8.643, 16.801], [4.09, 11.515, 16.783], [0.197, 2.868, 16.849], [4.046, 5.754, 17.016], [4.888, 2.848, 18.196], [4.933, 8.659, 18.225], [2.119, 10.091, 18.208], [6.944, 11.526, 18.213], [2.101, 1.42, 18.261], [2.109, 7.211, 18.37], [2.096, 4.306, 18.411], [6.904, 5.756, 18.428], [0.104, 2.857, 19.666], [0.119, 8.652, 19.636], [4.031, 5.751, 19.736], [4.06, 11.53, 19.57], [5.948, 4.336, 21.191], [5.968, 10.092, 21.097], [5.953, 7.176, 21.182], [5.96, 1.412, 21.106], [3.02, 2.881, 21.114], [3.021, 8.629, 21.1], [1.135, 11.519, 21.111], [1.148, 5.761, 21.202], [4.027, 5.753, 22.673], [4.047, 11.526, 22.431], [0.127, 8.642, 22.623], [0.121, 2.864, 22.636]]}}, {"contact_face": "(100)", "contact_strains_percent": [-3.6, -3.6], "area_angstrom2": 59.2, "formula": "Al24Ca14Si68", "electron_barrier_eV": 0.21, "hole_barrier_eV": 0.91, "interface_energy_J_per_m2": 0.65, "k_mesh": [4, 4, 1], "largest_force_eV_per_angstrom": 0.046, "relaxation_settled": true, "thickest_mixed_layer_angstrom": 0.0, "contact_atoms": 38, "contact_atoms_over_3.6_angstrom_from_the_semiconductors": 24, "structure_from_the_learned_potential": {"lattice_angstrom": [[7.693, 0.0, 0.0], [0.0, 7.693, 0.0], [1.955, 2.304, 36.286]], "species": ["Al", "Al", "Al", "Al", "Ca", "Ca", "Al", "Al", "Al", "Al", "Ca", "Ca", "Si", "Si", "Si", "Si", "Si", "Si", "Si", "Si", "Si", "Si", "Si", "Si", "Si", "Si", "Si", "Si", "Si", "Si", "Si", "Si", "Si", "Si", "Si", "Si", "Si", "Si", "Si", "Si", "Si", "Si", "Si", "Si", "Si", "Si", "Si", "Si", "Si", "Si", "Si", "Si", "Si", "Si", "Si", "Si", "Si", "Si", "Si", "Si", "Si", "Si", "Si", "Si", "Si", "Si", "Si", "Si", "Si", "Si", "Si", "Si", "Si", "Si", "Si", "Si", "Si", "Si", "Si", "Si", "Ca", "Ca", "Al", "Al", "Al", "Al", "Ca", "Ca", "Al", "Al", "Al", "Al", "Ca", "Ca", "Al", "Al", "Al", "Al", "Ca", "Ca", "Al", "Al", "Al", "Al", "Ca", "Ca"], "cartesian_positions_angstrom": [[2.98, 4.814, -14.397], [6.826, 0.968, -14.397], [1.0, 6.721, -14.394], [4.846, 2.875, -14.394], [5.838, 5.771, -13.323], [1.992, 1.924, -13.323], [6.817, 2.869, -12.495], [2.97, 6.715, -12.495], [1.002, 4.82, -12.487], [4.848, 0.973, -12.487], [3.92, 3.848, -11.146], [0.073, 7.695, -11.147], [0.02, 5.017, -10.143], [3.866, 1.171, -10.142], [7.677, 2.676, -10.122], [3.83, 6.521, -10.122], [1.933, 1.926, -8.904], [5.779, 5.773, -8.903], [1.924, 5.772, -8.847], [5.771, 1.925, -8.847], [5.835, 7.689, -7.488], [1.989, 3.842, -7.488], [1.86, 0.009, -7.49], [5.706, 3.856, -7.49], [3.848, 3.847, -6.08], [3.848, -0.0, -6.165], [0.002, 3.846, -6.165], [0.002, 0.001, -6.08], [3.846, 5.77, -4.76], [3.846, 1.923, -4.76], [0.0, 5.77, -4.76], [0.0, 1.923, -4.76], [5.77, 1.923, -3.4], [5.77, 5.77, -3.4], [1.923, 1.923, -3.4], [1.923, 5.77, -3.4], [5.77, 3.846, -2.04], [5.77, 7.693, -2.04], [1.923, 3.846, -2.04], [1.923, 7.693, -2.04], [0.0, 0.0, -0.68], [0.0, 3.846, -0.68], [3.846, 0.0, -0.68], [3.846, 3.846, -0.68], [0.0, 1.923, 0.68], [0.0, 5.77, 0.68], [3.846, 1.923, 0.68], [3.846, 5.77, 0.68], [1.923, 5.77, 2.04], [1.923, 1.923, 2.04], [5.77, 5.77, 2.04], [5.77, 1.923, 2.04], [1.923, 7.693, 3.4], [1.923, 3.846, 3.4], [5.77, 7.693, 3.4], [5.77, 3.846, 3.4], [3.846, 3.846, 4.76], [3.846, 0.0, 4.76], [0.0, 3.846, 4.76], [0.0, 0.0, 4.76], [3.87, 5.771, 6.129], [3.817, 1.92, 6.123], [7.662, 5.766, 6.123], [7.715, 1.925, 6.129], [1.915, 5.763, 7.424], [5.762, 1.917, 7.426], [5.771, 5.765, 7.552], [1.925, 1.917, 7.551], [1.917, 7.607, 8.852], [5.778, 0.072, 8.858], [1.932, 3.918, 8.856], [5.764, 3.761, 8.852], [3.85, 7.671, 10.212], [0.004, 3.824, 10.211], [0.003, 0.029, 10.26], [3.85, 3.875, 10.26], [6.977, 5.744, 11.443], [3.13, 1.898, 11.443], [4.621, 5.777, 11.569], [0.775, 1.93, 11.569], [5.805, 2.352, 12.532], [1.959, 6.198, 12.532], [1.044, 3.232, 13.837], [4.891, 7.078, 13.837], [2.994, 1.354, 13.881], [6.84, 5.201, 13.881], [0.068, 0.403, 14.72], [3.915, 4.25, 14.72], [2.992, 7.086, 15.763], [6.839, 3.24, 15.763], [1.053, 5.219, 15.769], [4.9, 1.373, 15.769], [2.018, 2.302, 16.808], [5.865, 6.149, 16.808], [2.985, 5.188, 17.812], [6.832, 1.342, 17.812], [4.902, 3.262, 17.797], [1.056, 7.108, 17.797], [3.942, 0.379, 18.829], [0.096, 4.226, 18.829], [4.906, 5.185, 19.853], [1.059, 1.338, 19.853], [2.978, 3.266, 19.859], [6.825, 7.112, 19.859], [5.866, 2.302, 20.853], [2.02, 6.149, 20.853]]}, "structure_relaxed_in_r2scan": {"lattice_angstrom": [[7.693, 0.0, 0.0], [0.0, 7.693, 0.0], [1.937, 2.361, 36.259]], "species": ["Al", "Al", "Al", "Al", "Ca", "Ca", "Al", "Al", "Al", "Al", "Ca", "Ca", "Si", "Si", "Si", "Si", "Si", "Si", "Si", "Si", "Si", "Si", "Si", "Si", "Si", "Si", "Si", "Si", "Si", "Si", "Si", "Si", "Si", "Si", "Si", "Si", "Si", "Si", "Si", "Si", "Si", "Si", "Si", "Si", "Si", "Si", "Si", "Si", "Si", "Si", "Si", "Si", "Si", "Si", "Si", "Si", "Si", "Si", "Si", "Si", "Si", "Si", "Si", "Si", "Si", "Si", "Si", "Si", "Si", "Si", "Si", "Si", "Si", "Si", "Si", "Si", "Si", "Si", "Si", "Si", "Ca", "Ca", "Al", "Al", "Al", "Al", "Ca", "Ca", "Al", "Al", "Al", "Al", "Ca", "Ca", "Al", "Al", "Al", "Al", "Ca", "Ca", "Al", "Al", "Al", "Al", "Ca", "Ca"], "cartesian_positions_angstrom": [[3.02, 4.792, -14.392], [6.866, 0.945, -14.392], [1.006, 6.709, -14.388], [4.852, 2.863, -14.388], [5.867, 5.762, -13.403], [2.021, 1.915, -13.403], [6.859, 2.853, -12.527], [3.012, 6.699, -12.527], [1.013, 4.808, -12.509], [4.859, 0.962, -12.509], [3.958, 3.849, -11.201], [0.111, 7.695, -11.201], [0.031, 5.02, -10.149], [3.878, 1.174, -10.149], [7.641, 2.679, -10.12], [3.794, 6.525, -10.12], [1.923, 1.926, -8.923], [5.769, 5.772, -8.924], [1.911, 5.777, -8.846], [5.757, 1.931, -8.846], [5.825, 7.687, -7.492], [1.978, 3.84, -7.492], [1.86, 0.016, -7.486], [5.707, 3.862, -7.486], [3.842, 3.848, -6.084], [3.845, 0.001, -6.164], [-0.001, 3.847, -6.164], [-0.004, 0.001, -6.084], [3.846, 5.77, -4.76], [3.846, 1.923, -4.76], [0.0, 5.77, -4.76], [0.0, 1.923, -4.76], [5.77, 1.923, -3.4], [5.77, 5.77, -3.4], [1.923, 1.923, -3.4], [1.923, 5.77, -3.4], [5.77, 3.846, -2.04], [5.77, 7.693, -2.04], [1.923, 3.846, -2.04], [1.923, 7.693, -2.04], [0.0, 0.0, -0.68], [0.0, 3.846, -0.68], [3.846, 0.0, -0.68], [3.846, 3.846, -0.68], [0.0, 1.923, 0.68], [0.0, 5.77, 0.68], [3.846, 1.923, 0.68], [3.846, 5.77, 0.68], [1.923, 5.77, 2.04], [1.923, 1.923, 2.04], [5.77, 5.77, 2.04], [5.77, 1.923, 2.04], [1.923, 7.693, 3.4], [1.923, 3.846, 3.4], [5.77, 7.693, 3.4], [5.77, 3.846, 3.4], [3.846, 3.846, 4.76], [3.846, 0.0, 4.76], [0.0, 3.846, 4.76], [0.0, 0.0, 4.76], [3.87, 5.768, 6.13], [3.813, 1.913, 6.124], [7.659, 5.76, 6.123], [7.716, 1.921, 6.13], [1.912, 5.736, 7.426], [5.759, 1.89, 7.427], [5.769, 5.746, 7.553], [1.922, 1.899, 7.552], [1.909, 7.584, 8.844], [5.777, 0.037, 8.866], [1.931, 3.883, 8.865], [5.755, 3.738, 8.845], [3.841, 7.611, 10.214], [-0.005, 3.765, 10.214], [0.007, -0.009, 10.28], [3.853, 3.837, 10.28], [6.984, 5.674, 11.438], [3.138, 1.827, 11.439], [4.63, 5.746, 11.606], [0.784, 1.899, 11.606], [5.803, 2.468, 12.58], [1.956, 6.314, 12.58], [1.063, 3.283, 13.861], [4.91, 7.13, 13.861], [3.013, 1.433, 13.912], [6.859, 5.28, 13.912], [0.069, 0.467, 14.779], [3.915, 4.313, 14.779], [3.002, 7.129, 15.744], [6.849, 3.283, 15.744], [1.076, 5.289, 15.772], [4.922, 1.442, 15.772], [2.036, 2.346, 16.826], [5.882, 6.192, 16.826], [3.001, 5.23, 17.796], [6.847, 1.383, 17.796], [4.902, 3.299, 17.786], [1.056, 7.146, 17.786], [3.952, 0.416, 18.817], [0.105, 4.262, 18.817], [4.911, 5.214, 19.847], [1.065, 1.368, 19.847], [2.987, 3.308, 19.844], [6.834, 7.154, 19.844], [5.877, 2.339, 20.812], [2.031, 6.185, 20.812]]}}, {"contact_face": "(110)", "contact_strains_percent": [2.2, -3.6], "area_angstrom2": 88.8, "formula": "Al36Ca23Si92", "electron_barrier_eV": 0.34, "hole_barrier_eV": 0.78, "interface_energy_J_per_m2": 0.85, "rough_electron_barriers_at_the_semiconductors_upper_and_lower_faces_from_the_field_in_its_middle_eV": [0.03, 0.66], "depth_of_the_deepest_atom_whose_bonding_differs_from_the_bulks_angstrom": 4.5, "k_mesh": [6, 2, 1], "largest_force_eV_per_angstrom": 0.032, "relaxation_settled": true, "thickest_mixed_layer_angstrom": 1.2, "contact_atoms": 59, "contact_atoms_over_3.6_angstrom_from_the_semiconductors": 38, "structure_from_the_learned_potential": {"lattice_angstrom": [[3.846, 3.846, 0.0], [-11.539, 11.539, 0.0], [-1.897, 1.995, 35.487]], "species": ["Ca", "Ca", "Al", "Ca", "Al", "Al", "Ca", "Al", "Al", "Al", "Al", "Al", "Al", "Ca", "Al", "Al", "Ca", "Al", "Ca", "Ca", "Si", "Si", "Si", "Si", "Si", "Si", "Si", "Si", "Ca", "Si", "Si", "Si", "Si", "Si", "Si", "Si", "Si", "Si", "Si", "Si", "Si", "Si", "Si", "Si", "Si", "Si", "Si", "Si", "Si", "Si", "Si", "Si", "Si", "Si", "Si", "Si", "Si", "Si", "Si", "Si", "Si", "Si", "Si", "Si", "Si", "Si", "Si", "Si", "Si", "Si", "Si", "Si", "Si", "Si", "Si", "Si", "Si", "Si", "Si", "Si", "Si", "Si", "Si", "Si", "Si", "Si", "Si", "Si", "Si", "Si", "Si", "Si", "Si", "Si", "Si", "Si", "Si", "Si", "Si", "Si", "Si", "Si", "Si", "Si", "Si", "Si", "Si", "Ca", "Si", "Si", "Si", "Si", "Si", "Ca", "Si", "Ca", "Ca", "Ca", "Al", "Al", "Al", "Al", "Ca", "Al", "Al", "Al", "Al", "Al", "Ca", "Al", "Al", "Ca", "Al", "Ca", "Ca", "Al", "Al", "Al", "Al", "Al", "Al", "Al", "Al", "Ca", "Ca", "Ca", "Ca", "Al", "Al", "Al", "Al"], "cartesian_positions_angstrom": [[-3.294, 9.035, -14.45], [-6.672, 8.648, -14.385], [-4.04, 4.047, -14.363], [-0.913, 2.898, -14.367], [-2.119, 5.976, -14.349], [-9.796, 9.858, -14.264], [2.49, 3.355, -14.27], [-7.884, 11.783, -14.254], [-5.484, 11.261, -13.02], [-4.478, 6.384, -12.925], [0.26, 5.539, -12.935], [-10.251, 12.283, -12.723], [-3.157, 10.776, -11.893], [-2.331, 4.141, -11.469], [-1.147, 1.276, -11.507], [0.701, 3.287, -11.567], [-1.927, 7.774, -11.4], [-4.974, 8.625, -11.414], [-7.953, 9.892, -11.32], [-7.66, 13.579, -11.344], [-4.086, 6.181, -10.278], [-0.051, 5.554, -10.317], [-3.882, 10.122, -9.718], [-6.041, 9.606, -8.943], [1.82, 5.676, -8.96], [-2.039, 5.818, -8.93], [-5.794, 13.486, -8.917], [-5.729, 5.822, -8.68], [-10.656, 12.751, -9.147], [1.944, 3.672, -7.656], [-5.81, 11.556, -7.58], [-1.926, 3.822, -7.61], [-1.89, 7.675, -7.459], [-5.783, 7.792, -7.43], [-9.584, 11.062, -7.128], [-7.748, 7.698, -6.136], [-7.62, 11.545, -6.075], [-3.797, 3.83, -6.134], [-3.837, 7.708, -6.112], [-11.621, 11.538, -6.12], [0.042, 3.846, -6.208], [-7.693, 9.616, -4.76], [-7.693, 13.462, -4.76], [-3.846, 5.77, -4.76], [-3.846, 9.616, -4.76], [0.0, 1.923, -4.76], [0.0, 5.77, -4.76], [-5.77, 5.77, -3.4], [-5.77, 9.616, -3.4], [-1.923, 1.923, -3.4], [-1.923, 5.77, -3.4], [-9.616, 9.616, -3.4], [-9.616, 13.462, -3.4], [-5.77, 7.693, -2.04], [-5.77, 11.539, -2.04], [-1.923, 3.846, -2.04], [-1.923, 7.693, -2.04], [-9.616, 11.539, -2.04], [1.923, 3.846, -2.04], [-3.846, 3.846, -0.68], [-3.846, 7.693, -0.68], [-11.539, 11.539, -0.68], [0.0, 3.846, -0.68], [-7.693, 7.693, -0.68], [-7.693, 11.539, -0.68], [-3.846, 5.77, 0.68], [-3.846, 9.616, 0.68], [0.0, 1.923, 0.68], [0.0, 5.77, 0.68], [-7.693, 9.616, 0.68], [-7.693, 13.462, 0.68], [-1.923, 1.923, 2.04], [-1.923, 5.77, 2.04], [-9.616, 9.616, 2.04], [-9.616, 13.462, 2.04], [-5.77, 5.77, 2.04], [-5.77, 9.616, 2.04], [-1.923, 3.846, 3.4], [-1.923, 7.693, 3.4], [-9.616, 11.539, 3.4], [1.923, 3.846, 3.4], [-5.77, 7.693, 3.4], [-5.77, 11.539, 3.4], [-11.539, 11.539, 4.76], [0.0, 3.846, 4.76], [-7.693, 7.693, 4.76], [-7.693, 11.539, 4.76], [-3.846, 3.846, 4.76], [-3.846, 7.693, 4.76], [0.01, 1.915, 6.174], [0.0, 5.77, 6.077], [-7.698, 9.61, 6.162], [-7.677, 13.468, 6.094], [-3.858, 5.778, 6.155], [-3.858, 9.612, 6.072], [-5.841, 5.817, 7.46], [-1.871, 5.816, 7.47], [-5.723, 9.555, 7.466], [1.863, 5.737, 7.485], [-9.54, 13.435, 7.5], [-5.819, 13.429, 7.517], [-1.924, 7.804, 8.86], [-1.92, 3.852, 8.868], [-5.767, 11.43, 8.843], [-5.775, 7.677, 8.898], [1.887, 3.784, 8.911], [-9.574, 11.539, 8.942], [-0.102, 5.801, 9.949], [-0.051, 0.717, 10.135], [-3.812, 7.227, 10.168], [-7.758, 8.18, 10.207], [-3.768, 4.716, 10.234], [-7.684, 10.551, 10.272], [-7.35, 13.332, 10.426], [-0.075, 3.06, 10.366], [-3.884, 9.645, 12.267], [1.91, 4.06, 12.503], [-9.959, 12.019, 12.583], [-3.19, 3.32, 12.603], [-8.746, 8.824, 12.599], [-6.928, 10.9, 12.696], [-1.107, 5.094, 12.828], [-4.166, 6.234, 12.821], [-7.387, 13.281, 13.91], [-6.433, 8.433, 13.992], [-0.622, 2.742, 14.1], [-1.587, 7.478, 14.161], [-0.15, 0.302, 15.41], [-5.188, 11.056, 15.391], [1.779, 2.227, 15.42], [-4.021, 7.991, 15.434], [-8.604, 10.624, 15.43], [-5.952, 6.042, 15.446], [0.62, 5.325, 15.522], [-2.787, 4.848, 15.539], [-7.382, 13.272, 16.826], [-1.589, 7.503, 16.914], [-6.435, 8.464, 16.814], [-0.611, 2.695, 16.898], [-8.837, 8.946, 18.251], [-3.014, 3.166, 18.351], [-6.91, 10.87, 18.244], [-1.084, 5.086, 18.346], [2.023, 3.898, 18.347], [-3.775, 9.656, 18.262], [-4.244, 6.304, 18.31], [-10.016, 12.076, 18.29], [-6.422, 8.448, 19.654], [-0.62, 2.701, 19.802], [-1.596, 7.508, 19.7], [-7.382, 13.288, 19.718]]}, "structure_relaxed_in_r2scan": {"lattice_angstrom": [[3.846, 3.846, 0.0], [-11.539, 11.539, 0.0], [-1.893, 1.997, 35.458]], "species": ["Ca", "Ca", "Al", "Ca", "Al", "Al", "Ca", "Al", "Al", "Al", "Al", "Al", "Al", "Ca", "Al", "Al", "Ca", "Al", "Ca", "Ca", "Si", "Si", "Si", "Si", "Si", "Si", "Si", "Si", "Ca", "Si", "Si", "Si", "Si", "Si", "Si", "Si", "Si", "Si", "Si", "Si", "Si", "Si", "Si", "Si", "Si", "Si", "Si", "Si", "Si", "Si", "Si", "Si", "Si", "Si", "Si", "Si", "Si", "Si", "Si", "Si", "Si", "Si", "Si", "Si", "Si", "Si", "Si", "Si", "Si", "Si", "Si", "Si", "Si", "Si", "Si", "Si", "Si", "Si", "Si", "Si", "Si", "Si", "Si", "Si", "Si", "Si", "Si", "Si", "Si", "Si", "Si", "Si", "Si", "Si", "Si", "Si", "Si", "Si", "Si", "Si", "Si", "Si", "Si", "Si", "Si", "Si", "Si", "Ca", "Si", "Si", "Si", "Si", "Si", "Ca", "Si", "Ca", "Ca", "Ca", "Al", "Al", "Al", "Al", "Ca", "Al", "Al", "Al", "Al", "Al", "Ca", "Al", "Al", "Ca", "Al", "Ca", "Ca", "Al", "Al", "Al", "Al", "Al", "Al", "Al", "Al", "Ca", "Ca", "Ca", "Ca", "Al", "Al", "Al", "Al"], "cartesian_positions_angstrom": [[-3.29, 9.049, -14.402], [-6.674, 8.653, -14.331], [-4.038, 4.057, -14.317], [-0.919, 2.893, -14.314], [-2.114, 5.986, -14.315], [-9.805, 9.852, -14.208], [2.468, 3.378, -14.234], [-7.893, 11.779, -14.208], [-5.491, 11.252, -12.974], [-4.479, 6.405, -12.878], [0.247, 5.549, -12.886], [-10.271, 12.288, -12.69], [-3.139, 10.802, -11.851], [-2.314, 4.149, -11.39], [-1.137, 1.269, -11.453], [0.702, 3.28, -11.552], [-1.916, 7.805, -11.319], [-4.99, 8.701, -11.423], [-7.993, 9.871, -11.192], [-7.71, 13.56, -11.374], [-4.08, 6.25, -10.271], [-0.019, 5.57, -10.301], [-3.828, 10.112, -9.697], [-5.961, 9.609, -8.951], [1.854, 5.679, -8.946], [-2.02, 5.815, -8.916], [-6.085, 13.44, -8.941], [-5.688, 5.816, -8.661], [-10.593, 12.624, -9.067], [1.896, 3.651, -7.668], [-5.799, 11.577, -7.566], [-1.919, 3.816, -7.584], [-1.878, 7.668, -7.448], [-5.758, 7.805, -7.43], [-9.659, 10.814, -7.017], [-7.73, 7.703, -6.139], [-7.654, 11.524, -6.096], [-3.791, 3.828, -6.126], [-3.827, 7.705, -6.105], [-11.678, 11.563, -6.133], [0.041, 3.861, -6.187], [-7.693, 9.616, -4.76], [-7.693, 13.462, -4.76], [-3.846, 5.77, -4.76], [-3.846, 9.616, -4.76], [0.0, 1.923, -4.76], [0.0, 5.77, -4.76], [-5.77, 5.77, -3.4], [-5.77, 9.616, -3.4], [-1.923, 1.923, -3.4], [-1.923, 5.77, -3.4], [-9.616, 9.616, -3.4], [-9.616, 13.462, -3.4], [-5.77, 7.693, -2.04], [-5.77, 11.539, -2.04], [-1.923, 3.846, -2.04], [-1.923, 7.693, -2.04], [-9.616, 11.539, -2.04], [1.923, 3.846, -2.04], [-3.846, 3.846, -0.68], [-3.846, 7.693, -0.68], [-11.539, 11.539, -0.68], [0.0, 3.846, -0.68], [-7.693, 7.693, -0.68], [-7.693, 11.539, -0.68], [-3.846, 5.77, 0.68], [-3.846, 9.616, 0.68], [0.0, 1.923, 0.68], [0.0, 5.77, 0.68], [-7.693, 9.616, 0.68], [-7.693, 13.462, 0.68], [-1.923, 1.923, 2.04], [-1.923, 5.77, 2.04], [-9.616, 9.616, 2.04], [-9.616, 13.462, 2.04], [-5.77, 5.77, 2.04], [-5.77, 9.616, 2.04], [-1.923, 3.846, 3.4], [-1.923, 7.693, 3.4], [-9.616, 11.539, 3.4], [1.923, 3.846, 3.4], [-5.77, 7.693, 3.4], [-5.77, 11.539, 3.4], [-11.539, 11.539, 4.76], [0.0, 3.846, 4.76], [-7.693, 7.693, 4.76], [-7.693, 11.539, 4.76], [-3.846, 3.846, 4.76], [-3.846, 7.693, 4.76], [0.011, 1.916, 6.16], [0.001, 5.771, 6.08], [-7.704, 9.611, 6.162], [-7.686, 13.468, 6.096], [-3.857, 5.774, 6.151], [-3.853, 9.611, 6.07], [-5.831, 5.805, 7.455], [-1.878, 5.808, 7.466], [-5.726, 9.553, 7.454], [1.877, 5.741, 7.477], [-9.555, 13.438, 7.499], [-5.826, 13.434, 7.517], [-1.92, 7.793, 8.853], [-1.914, 3.844, 8.871], [-5.764, 11.427, 8.829], [-5.77, 7.672, 8.868], [1.885, 3.794, 8.893], [-9.568, 11.542, 8.942], [-0.121, 5.807, 9.954], [-0.054, 0.715, 10.102], [-3.821, 7.24, 10.151], [-7.74, 8.151, 10.199], [-3.762, 4.733, 10.24], [-7.672, 10.536, 10.272], [-7.262, 13.322, 10.49], [-0.036, 3.049, 10.336], [-3.904, 9.67, 12.298], [1.926, 4.082, 12.512], [-9.981, 12.031, 12.614], [-3.156, 3.352, 12.604], [-8.738, 8.834, 12.638], [-6.945, 10.921, 12.708], [-1.092, 5.12, 12.859], [-4.133, 6.256, 12.836], [-7.408, 13.294, 13.918], [-6.438, 8.443, 14.026], [-0.638, 2.769, 14.137], [-1.541, 7.474, 14.198], [-0.156, 0.314, 15.439], [-5.206, 11.071, 15.416], [1.77, 2.241, 15.434], [-4.013, 7.991, 15.474], [-8.612, 10.646, 15.442], [-5.951, 6.053, 15.446], [0.62, 5.327, 15.556], [-2.783, 4.858, 15.56], [-7.371, 13.278, 16.837], [-1.579, 7.496, 16.928], [-6.45, 8.486, 16.82], [-0.623, 2.707, 16.913], [-8.835, 8.958, 18.277], [-3.022, 3.174, 18.384], [-6.913, 10.889, 18.257], [-1.097, 5.09, 18.359], [2.008, 3.908, 18.374], [-3.771, 9.67, 18.273], [-4.252, 6.326, 18.313], [-10.037, 12.094, 18.307], [-6.421, 8.474, 19.664], [-0.656, 2.723, 19.832], [-1.604, 7.53, 19.716], [-7.382, 13.298, 19.741]]}}], "notes_on_the_results": {"notes": ["the chemical potentials given are in the middle of the range that the two crystals allow; the search could add or remove atoms at those, as if from a reservoir, and the interface energy includes what that gained; had the two crystals been their only source, with pure elements left over, the same cells would give about 0.9 J/m², or less if those elements reacted in turn", "at electron barriers under 0.11 eV the Fermi level is inside r²SCAN's own conduction band, whose electrons may hold the barrier up"]}, "run_times": ["structure search with the learned potential PET-MAD, 3 runs (106 to 172 atoms): 552 to 968 s each on 16 vCPUs (AMD EPYC).", "r²SCAN relaxation in our DFT code, 3 runs (106 to 172 atoms): 41 to 163 s each on 16 vCPUs (AMD EPYC).", "r²SCAN single point in our DFT code (172 atoms): 439 s on 16 vCPUs (Intel Xeon).", "r²SCAN single point in our DFT code, 2 runs (106 to 151 atoms): 98 to 147 s each on 16 vCPUs (Intel Xeon)."]}